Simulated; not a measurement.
{"formula": "Hf2ZrNbO", "space_group": "P4/mmm", "property": "plasma frequency and Fermi velocity", "method": {"name": "r²SCAN", "program": "The DFT code and BoltzTraP2 26.3.1", "known_error": "In our tests on 28 metals, its plasma frequencies missed the measured ones by 13% in the median and were mostly too high, most of all in the magnets Fe and FeSn, at 1.7 and 2.6 times the measured."}, "notes": ["BoltzTraP2 interpolated the bands from 224 irreducible k-points. The sums over the Fermi surface are at 300 K, without spin–orbit coupling. The plasma frequency is Drude's, unscreened. All electrons are taken to have one mean free path λ, which isn't calculated. Correlations that make electrons heavier are left out."], "structure": {"cell": {"a": 4.424, "c": 4.523}, "sites": [["Hf", "2e", 0, 0.5, 0.5], ["Zr", "1a", 0, 0, 0], ["Nb", "1c", 0.5, 0.5, 0], ["O", "1b", 0, 0, 0.5]], "relaxed_in": "r²SCAN", "starting_structure": "a calculated one from the Alexandria database"}, "values": {"plasma_frequency_eV": 4.63, "rms_fermi_velocity_1e5_m_per_s": 5.32, "resistivity_times_mean_free_path_1e-16_ohm_m2": 12.7, "lowest_plasma_frequency_eV": 4.55, "highest_plasma_frequency_eV": 4.67, "resistivity_times_mean_free_path_along_best_axis_1e-16_ohm_m2": 12.6, "resistivity_times_mean_free_path_along_worst_axis_1e-16_ohm_m2": 12.9}, "ground_state": {"method": "r²SCAN", "program": "dft", "energy_above_hull_meV_per_atom": 92, "magnetic_order": "none"}, "notes_on_the_results": {"notes": ["The plasma frequency is 4.67 eV in the ab plane and 4.55 along c, with a root mean square of 4.63. On their own k-mesh, these sums have 0.52 states per eV and atom at the Fermi level.", "The resistivity times λ is 12.6 × 10⁻¹⁶ Ω m² in the ab plane and 12.9 along c, with a harmonic mean of 12.7."]}, "run_times": {"this_property": ["r²SCAN single point with band energies, 3 runs (5 atoms, 490 k-points): from 9 s (bands at 90 k-points) to 24 s (bands at 320 k-points) on 4 vCPUs, summing to 45 s.", "BoltzTraP2, band interpolation and Boltzmann transport, 2 runs (5 atoms, 6 bands): 4 s (90 irreducible k-points) and 4 s (224 irreducible k-points) on 4 vCPUs (AMD EPYC).", "Together these used 3.5 vCPU-minutes."]}}